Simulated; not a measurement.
{"material": "amorphous Ta₆₄Zr₂₀Ti₁₆ oxide", "nominal_atomic_percent": {"O": 69.88, "Ta": 19.28, "Ti": 4.82, "Zr": 6.02}, "how_its_cells_were_made": "The learned potential PET-MAD-S 1.6 cooled 6 melts of about 102 atoms (starting temperature 3900 to 4500 K) at 86 to 99 K/ps, with its pressure corrected to DFT's, to 45% of their starting temperature, and then to 300 K in a few ps. VASP, in r²SCAN+rVV10 without spin, then relaxed each glass's atoms and volume at 0 K. Springs kept the hot anions from pairing. So fast a quench leaves more disorder than a real glass has, and the composition may really crystallise or unmix.", "cell": "Number 2 of 6. One cell's values scatter about the glass's.", "atoms_in_the_cell": {"O": 72, "Ta": 20, "Ti": 5, "Zr": 6}, "structure": {"method": "A learned potential's quench, last relaxed in r²SCAN+rVV10 by our DFT code.", "cubic_cell_side_angstrom": 11.065, "positions_angstrom": {"O": [[10.34, 10.54, 7.56], [6.61, 6.74, 2.47], [1.59, 6.27, 10.92], [6.09, 6.29, 10.62], [6.91, 1.42, 8.63], [9.82, 8.63, 2.85], [7.52, 10.27, 7.12], [0.63, 6.75, 2.57], [7.81, 8.91, 1.05], [2.75, 2.8, 0.53], [0.19, 2.03, 4.74], [6.39, 7.91, 5.91], [2.55, 1.5, 3.6], [10.53, 4.08, 6.98], [2.51, 8.3, 1.08], [10.91, 3.77, 10.74], [9.73, 1.83, 9.75], [5.71, 0.31, 5.29], [2.23, 4.01, 6.87], [4.5, 2.93, 2.63], [8.93, 5.96, 3.52], [0.69, 2.46, 2.21], [2.75, 4.3, 4.04], [3.62, 10.04, 10.43], [4.21, 2.9, 6.15], [2.36, 9.06, 6.72], [6.79, 4.12, 2.61], [4.61, 0.38, 2.34], [7.26, 2.12, 0.08], [3.23, 7.06, 3.44], [0.11, 7.07, 7.47], [5.09, 9.03, 1.78], [2.85, 0.75, 6.08], [5.44, 3.62, 0.4], [0.12, 5.69, 5.08], [0.76, 1.88, 7.36], [6.23, 4.24, 9.06], [11.02, 10.45, 5.16], [9.99, 0.04, 2.52], [4.15, 2.21, 8.77], [9.3, 1.85, 7.3], [4.73, 5.51, 7.25], [8.97, 10.45, 10.26], [0.74, 5.05, 8.88], [7.92, 5.38, 5.91], [6.76, 6.57, 8.27], [4.8, 9.77, 7.73], [9.3, 6.81, 9.64], [4.92, 1.21, 11.0], [7.5, 9.63, 3.9], [5.49, 5.28, 4.9], [4.38, 9.26, 5.08], [1.64, 2.68, 9.34], [8.96, 0.69, 4.83], [3.45, 4.85, 9.74], [2.53, 0.28, 8.53], [6.94, 2.89, 5.12], [7.05, 1.31, 2.82], [4.19, 5.8, 1.42], [3.85, 7.58, 9.02], [9.24, 3.34, 3.96], [2.1, 0.2, 0.94], [2.69, 6.36, 5.97], [9.27, 2.59, 1.57], [2.73, 9.78, 3.33], [8.96, 4.14, 9.06], [1.27, 8.84, 8.93], [7.94, 4.83, 0.28], [1.78, 4.68, 1.58], [10.85, 8.43, 0.15], [1.0, 8.17, 4.79], [9.66, 8.31, 5.34]], "Ta": [[7.81, 4.45, 4.22], [2.55, 3.03, 2.6], [5.69, 1.93, 1.62], [3.32, 9.93, 1.52], [2.85, 8.06, 4.99], [3.14, 9.43, 8.66], [10.73, 3.11, 8.68], [10.26, 1.89, 3.07], [2.79, 2.09, 7.36], [0.78, 5.36, 6.8], [5.86, 2.5, 9.66], [5.98, 5.28, 1.26], [10.42, 7.01, 3.93], [2.37, 6.56, 1.8], [7.91, 5.62, 9.56], [1.71, 4.28, 10.68], [3.84, 4.64, 5.58], [10.57, 1.02, 6.16], [6.73, 8.59, 2.46], [4.77, 5.96, 9.11]], "Ti": [[7.16, 1.23, 4.63], [8.89, 3.08, 11.04], [6.42, 6.23, 6.42], [9.41, 9.81, 4.2], [5.99, 9.68, 6.36]], "Zr": [[0.27, 7.24, 9.71], [9.66, 9.73, 0.87], [2.91, 1.09, 10.39], [3.8, 0.16, 4.39], [8.59, 0.25, 8.54], [0.3, 8.98, 6.71]]}}, "density": {"method": "The volume that VASP's r²SCAN+rVV10 gave after the learned potential's quench.", "known_error": "It was 4% from the measured density (root mean square) in 45 oxide glasses and dense films.", "g_per_cm3": 6.81}, "thermal_conductivity": {"method": "Calculated by the harmonic theory of Allen and Feldman, in r²SCAN+rVV10 without spin, by our plane-wave PAW DFT code. That relaxed the cell's atoms again at its volume, to 0.003 eV/Å, and found its force constants by perturbation theory, at 500 eV and Γ. They were interpolated to 4×4×4 wavevectors, with the long-ranged forces of the Born charges. A mode's diffusivity sums its couplings to the others by the heat flux, and we gave that sum's delta function a Gaussian's standard deviation of 1.1 meV, which is four spacings of the lower half of the modes. The modes have Bose–Einstein statistics, and the structure is frozen at every temperature. Anharmonicity, the long free paths of sound waves, any electrons' heat and a film's interfaces are left out.", "known_error": "It usually reads low, and it failed its check on films. For about 55 bulk oxide glasses at room temperature, it gave a median 0.8 of the measured value, and 0.65 to 1.1 for eight in ten. About a quarter of those were measured as diffusivities, which we multiplied by our own heat capacities. For 19 oxide and nitride films the median was 0.8 too, but that range was 0.5 to 1.6, and it predicted the changes between one laboratory's films no better than assuming none. In–Zn and In–Ga–Zn oxides read 0.45 to 0.75, and no oxide of Hf or Zr could be checked. Other temperatures are nearly unchecked, and the cold values can be much lower still, as Si₃N₄'s was at 100 K.", "at_300_k_w_per_m_k": 0.774, "along_x_y_and_z_at_300_k_w_per_m_k": [0.751, 0.802, 0.771], "by_temperature_w_per_m_k": {"100 K": 0.385, "150 K": 0.531, "200 K": 0.638, "250 K": 0.717, "300 K": 0.774, "400 K": 0.85, "500 K": 0.893, "600 K": 0.92}}, "dielectric_response": {"method": "Perturbation theory in r²SCAN+rVV10 by our DFT code, on a shifted 2×2×2 mesh, with the ions' part from the harmonic modes at Γ. One soft mode can dominate that part in a cell.", "known_error": "These weren't themselves checked against measurements. In 356 oxide cells both constants were a median 2% above those of a method in VASP, whose static constant erred by about 25% against measured oxides. That one was 1.6 to 1.8 times too high for five of nine films with much La or Zr, and only 0.4 to 0.6 of the four highest measured constants, those of Nb₂O₅, SrTa₂O₆, LaLuO₃ and a bismuth borate.", "electronic_dielectric_constant": 4.58, "static_dielectric_constant": 21.9, "mean_born_charges_e": {"O": -2.55, "Ta": 6.36, "Ti": 4.88, "Zr": 5.39}}, "run_times": ["r²SCAN+rVV10 relaxation, perturbation theory with a field and Allen–Feldman sums in our DFT code (103 atoms): 637 s on 16 vCPUs (AMD EPYC)."]}